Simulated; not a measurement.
{"formula": "Sr8CaP6", "space_group": "R-3", "property": "relaxed structure and formation energy", "method": {"name": "r²SCAN+rVV10", "program": "dft", "known_error": "On compounds with a large volume per atom in our tests, it missed measured formation enthalpies by 0.06 eV per atom and volumes by 1.7% on average. Its competing phases and elements may have used any of our builds. Put on one zero, their energies agreed within 0.13 meV per atom in nine of ten, but about one magnetic run in fifty ended in another state."}, "notes": ["A learned potential took the relaxation's first steps, and DFT finished it. No distortion of lower symmetry was looked for, except any that an order of spins or orbitals brings, so the crystal may be unstable against one.", "The hull is built from a list of measured and predicted phases of these elements, in the same method. Most of those were relaxed by a learned potential and then loosely by DFT, which in a few left the potential's cell as it was.", "A label such as Sr1 counts that element's sites, in the structure's order.", "The formation energy is relative to fcc Sr (ferromagnetic in r²SCAN+rVV10, unlike the real metal; the moments lower that metal by about 8 meV per Sr atom), fcc Ca and black P (measured enthalpies usually start from red P or else from white P, which lies higher).", "Our list of phases has no other structure of this formula, so none was compared."], "caution": "Some of these results are doubtful; see the notes after them.", "structure": {"cell": {"a": 8.812, "c": 19.887}, "sites": [["Sr", "6c", 0, 0, 0.3335], ["Sr", "18f", 0.0004, 0.3334, 0.8959], ["Ca", "3a", 0, 0, 0], ["P", "18f", 0.0004, 0.3302, 0.0717]], "relaxed_in": "r²SCAN+rVV10", "before_relaxation": {"source": "a calculated one from the Alexandria database", "space_group": "R-3", "cell": {"a": 8.8, "c": 20.472}, "sites": [["Sr", "6c", 0, 0, 0.3334], ["Sr", "18f", 0.0002, 0.3327, 0.894], ["Ca", "3a", 0, 0, 0], ["P", "18f", 0.0002, 0.3304, 0.0724]]}}, "values": {"formation_energy_eV_per_atom": -1.247, "energy_above_hull_meV_per_atom": 37, "cohesive_energy_eV_per_atom": 3.85, "band_gap_eV": 0.88, "gap_is_direct": false, "least_direct_gap_eV": 1.43, "density_g_per_cm3": 3.45, "volume_Å3_per_atom": 29.72, "magnetic_order": "none", "dimensions_of_bonding": 3, "is_polar": false, "nearest_neighbours_Å": {"Sr–P": 2.99, "Ca–P": 3.24}, "neighbours": {"Sr1": "6 P (3 at 3.27 and 3 at 3.28 Å) [SrP₆ octahedron, angles 77 to 103°]", "Sr2": "5 P at 2.99 to 3.50 Å [distorted SrP₅ trigonal bipyramid]", "Ca": "6 P at 3.24 Å [CaP₆ octahedron, angles 78 to 102°]", "P": "7 Sr at 2.99 to 3.50 Å and 1 Ca at 3.24 Å"}, "shortest_distances_of_other_pairs_Å": {"Sr–Ca": 3.59, "Sr–Sr": 3.59}, "lowest_mixture_of_other_formulas": [{"formula": "Sr3P2", "space_group": "I-42d", "share_of_atoms": 0.833, "formation_energy_eV_per_atom": -1.271, "structure_is_from": "the Materials Project"}, {"formula": "SrCa2P2", "space_group": "P-3m1", "share_of_atoms": 0.167, "formation_energy_eV_per_atom": -1.351, "structure_is_from": "Alexandria"}], "energy_above_that_mixture_meV_per_atom": 37}, "notes_on_the_results": {"notes": ["Through its 6 P, Sr1 shares faces with 6 Sr, edges with 3 Sr and 3 Ca, and corners with 12 Sr (Sr–P–Sr 115 to 167°). Through its 5 P, Sr2 shares faces with 2 Sr and 1 Ca, edges with 6 Sr, and corners with 12 Sr (Sr–P–Sr 115 to 179°) and 2 Ca. Through its 6 P, Ca shares faces with 6 Sr, edges with 6 Sr, and corners with 12 Sr.", "The relaxed crystal is itself among the listed phases, one from Alexandria.", "No moments survive from a start with parallel spins.", "The band gap is indirect, from Γ to a point near k = (0, 0, 1). The least direct gap lies at a point near k = (0.02, 0.01, 0.26). Here k is in the reciprocal axes of the conventional cell.", "At its size, the gap in r²SCAN+rVV10 is typically 20 to 40% too narrow, by our tests, and can be under half the real one."]}, "run_times": {"relaxation_and_ground_state": ["The learned potential PET-MAD, first guess at the structure, which DFT may not use (15 atoms): 10 s on 4 vCPUs (AMD EPYC).", "r²SCAN+rVV10 single point (15 atoms, 3×3×3 k-mesh, spin-polarised): 18 s on 4 vCPUs (AMD EPYC).", "r²SCAN+rVV10 single point (15 atoms, 98 k-points): 6 s on 16 vCPUs (AMD EPYC).", "r²SCAN+rVV10 relaxation, 2 runs (15 atoms): 6 s (50 k-points, 2 steps) and 8 s (3×3×3 k-mesh, 5 steps) on 16 vCPUs (AMD EPYC).", "r²SCAN+rVV10 single point with band energies, 3 runs (15 atoms, 4×4×4 k-mesh): from 8 s (bands at 19 k-points) to 13 s (bands at 30 k-points) on 16 vCPUs (AMD EPYC), summing to 32 s.", "Together these used 16 vCPU-minutes."]}}